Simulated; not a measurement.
{"property": "core-level binding energies and their shifts (XPS)", "molecule": "SOCl2", "molecule_name": "thionyl chloride", "structure_from": "One conformer of a single free molecule, which r²SCAN+rVV10 in our DFT code relaxed from the learned potential OrbMol's. Some such vapours are largely dimers, and some of these compounds may never have been made.", "series": ["Core levels of chlorinating gases, as free molecules, changing the gas", "Core levels of compounds of S, as free molecules, changing the ligands"], "definition": "A binding energy is the energy that takes one electron out of that atom's core shell, with the other electrons relaxed and the nuclei held, as in the main line of an X-ray photoelectron spectrum (XPS). It counts from the vacuum level. A shift is this line less the other, so that a positive one is a higher binding energy. Its initial-state part is the change in the depth of the shell's Kohn–Sham level without a hole, and its final-state part is the rest, which is negative where the hole is better screened. Satellites, multiplets and vibrations are left out.", "method": "Plane-wave PAW DFT in VASP 6.6.1, in r²SCAN, HSE06, RPBE and PBEsol, all on that one structure, with a cutoff of 450 eV, real-space projectors, Gaussian smearing of 0.05 eV and a cube 14 Å wide, with the Coulomb kernel cut off. The PAW files are S_GW, O and Cl_GW. Each energy is the difference of two self-consistent total energies, with and without the hole (ΔSCF). The hole is spherical and has no spin, and the rest of the core is frozen. The runs have no spin. The electron leaves the molecule. With a hole the bands' fillings are held, with few or no empty bands, so VASP's warnings of too few bands and of their order are expected. The energy is minimised until a step gains under 3 meV, or for at most 40 steps (twice, if those still gain over 30), in PBEsol from the ground state's orbitals, and then in each other functional from the last one's. That aims at the state which grows out of the ground state, though where the hole pulls an empty level down, electrons can drift into it. Charges are Bader's, from critic2, and count the hole's own. They're only a rough guide to a shift, since a hole makes its atom's basin swell, and the border between two atoms of one element moves easily.", "scale": "The calculation gives only differences, so each functional is made to match one measured line of each element, which no shift depends on: S 2p3/2 at 170.2 eV in H2S gas (as given by Jolly, 1980); O 1s at 539.9 eV in H2O gas (as given by Ozaki et al., 2016); Cl 2p3/2 at 207.39 eV in HCl gas (as given by Beach, 1985).", "known_errors": "Our lab check was on free molecules. r²SCAN missed 90 measured shifts between two gases or two atoms of one by 0.14 eV on average, or 7% of their mean size (HSE06 by 0.16 eV, RPBE by 0.21 eV and PBEsol by 0.17 eV), and by 0.8 at most, and had the right sign in 86 of the 86 of 0.2 eV or more. That met our own marks. On the molecules by which we chose the PAW files, r²SCAN's shifts differed on average from those of all-electron PySCF, whose whole core relaxes, by 0.29 eV for S (6%; 6 molecules; 0.05 eV in the final-state part alone), 0.03 eV for O (2%; 8 molecules; 0.05 eV in the final-state part alone) and 0.09 eV for Cl (3%; 7 molecules; 0.03 eV in the final-state part alone). A line also depends on its structure: bonds 0.02 Å shorter moved one molecule's Hf 4f by 0.22 eV.", "second_code": "PySCF repeated the shifts on the same structures, also with a spherical hole that has no spin, but always in the line's own shell, and with the whole core relaxed. Its r²SCAN has all electrons, scalar relativity (X2C), and Dyall's triple-zeta basis, with its core functions on the hole's atom. That missed 84 of our check's measured shifts by 0.14 eV on average, or 7%, where VASP's r²SCAN missed them by 0.13. Its CCSD(T) correlates the valence of a Hartree–Fock state, in which our own script holds the hole as a fixed potential. It has no relativity, and def2-TZVP, which is uncontracted on the hole's atom. That missed 59 of our check's measured shifts by 0.07 eV on average, or 3%, where VASP's r²SCAN missed them by 0.10.", "lines": [{"line": "S 2p3/2", "atom": "S1", "which_is": "S bonded to O and 2 Cl", "atoms_like_it_with_itself": 1, "bond_lengths_ang": {"O": [1.44], "Cl": [2.09, 2.09]}, "binding_energy_eV": {"r²SCAN": 174.39, "HSE06": 174.58, "RPBE": 174.09, "PBEsol": 174.16}, "shifts": [{"from": "free H2S's S bonded to 2 H", "eV": {"r²SCAN": 4.19, "HSE06": 4.38, "RPBE": 3.89, "PBEsol": 3.96}, "initial-state_part_in_r²SCAN_eV": 4.9, "final-state_part_in_r²SCAN_eV": -0.71}], "that_shift_in_PySCF": {"eV": {"r²SCAN": 4.0, "CCSD(T)": 4.17}}, "in_r²SCAN": {"bader_charge_without_and_with_the_hole_e": [1.71, 1.42]}}, {"line": "O 1s", "atom": "O2", "which_is": "O bonded to S", "atoms_like_it_with_itself": 1, "bond_lengths_ang": {"S": [1.44]}, "binding_energy_eV": {"r²SCAN": 539.14, "HSE06": 539.06, "RPBE": 539.01, "PBEsol": 539.2}, "shifts": [{"from": "free H2O's O bonded to 2 H", "eV": {"r²SCAN": -0.76, "HSE06": -0.84, "RPBE": -0.89, "PBEsol": -0.7}, "initial-state_part_in_r²SCAN_eV": 1.59, "final-state_part_in_r²SCAN_eV": -2.35}], "that_shift_in_PySCF": {"eV": {"r²SCAN": -0.76, "CCSD(T)": -0.8}}, "in_r²SCAN": {"bader_charge_without_and_with_the_hole_e": [-1.18, -0.69]}}, {"line": "Cl 2p3/2", "atom": "Cl3", "which_is": "Cl bonded to S", "atoms_like_it_with_itself": 2, "bond_lengths_ang": {"S": [2.09]}, "binding_energy_eV": {"r²SCAN": 206.42, "HSE06": 206.45, "RPBE": 206.32, "PBEsol": 206.42}, "shifts": [{"from": "free HCl's Cl bonded to H", "eV": {"r²SCAN": -0.97, "HSE06": -0.94, "RPBE": -1.07, "PBEsol": -0.97}, "initial-state_part_in_r²SCAN_eV": 0.6, "final-state_part_in_r²SCAN_eV": -1.57}], "that_shift_in_PySCF": {"eV": {"r²SCAN": -0.96, "CCSD(T)": -0.96}}, "in_r²SCAN": {"bader_charge_without_and_with_the_hole_e": [-0.27, 0.26]}}], "agreement_of_the_functionals": {"shifts_whose_sign_they_agree_on": 3, "shifts_whose_sign_they_disagree_on": 0, "their_mean_span": "0.27 eV, or 14% of the shifts' mean size"}, "structure": {"about": "In Å. The atoms with lines are numbered.", "atoms": ["S1 0.00 0.00 0.00", "O2 0.19 -1.23 -0.71", "Cl3 -2.06 0.31 0.20", "Cl 0.40 1.57 -1.32"]}, "run_times": ["a molecule's ground state and core hole in PySCF, in r²SCAN, 3 runs (4 atoms): 40 to 55 s each on 16 vCPUs (AMD EPYC, Intel Xeon).", "a molecule's ground state and core hole in PySCF, in CCSD(T), 3 runs (4 atoms): 94 to 216 s each on 16 vCPUs (AMD EPYC, Intel Xeon)."]}